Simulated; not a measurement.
{"formula": "Ta2Si", "space_group": "I4/mcm", "property": "plasma frequency and Fermi velocity", "method": {"name": "r²SCAN", "program": "The DFT code and BoltzTraP2 26.3.1", "known_error": "In our tests on 28 metals, its plasma frequencies missed the measured ones by 13% in the median and were mostly too high, most of all in the magnets Fe and FeSn, at 1.7 and 2.6 times the measured."}, "notes": ["BoltzTraP2 interpolated the bands from 1330 irreducible k-points. The sums over the Fermi surface are at 300 K, without spin–orbit coupling. The plasma frequency is Drude's, unscreened. All electrons are taken to have one mean free path λ, which isn't calculated. Correlations that make electrons heavier are left out."], "structure": {"cell": {"a": 6.169, "c": 5.048}, "sites": [["Ta", "8h", 0.1636, 0.6636, 0], ["Si", "4a", 0, 0, 0.25]], "relaxed_in": "r²SCAN", "starting_structure": "a calculated one from the Materials Project"}, "values": {"plasma_frequency_eV": 3.6, "rms_fermi_velocity_1e5_m_per_s": 4.08, "resistivity_times_mean_free_path_1e-16_ohm_m2": 16.8, "lowest_plasma_frequency_eV": 3.32, "highest_plasma_frequency_eV": 4.1, "resistivity_times_mean_free_path_along_best_axis_1e-16_ohm_m2": 14.3, "resistivity_times_mean_free_path_along_worst_axis_1e-16_ohm_m2": 18.3}, "ground_state": {"method": "r²SCAN", "program": "dft", "energy_above_hull_meV_per_atom": 0, "magnetic_order": "none"}, "notes_on_the_results": {"notes": ["The plasma frequency is 3.32 eV in the ab plane and 4.10 along c, with a root mean square of 3.60.", "The resistivity times λ is 18.3 × 10⁻¹⁶ Ω m² in the ab plane and 14.3 along c, with a harmonic mean of 16.8.", "The remaining notes are on the crystal's structure and ground state.", "Spin–orbit coupling takes the ground state's density of states at the Fermi level from 0.47 to 0.37 per eV per atom."]}, "run_times": {"this_property": ["r²SCAN single point with band energies, 5 runs (6 atoms, 8×8×8 k-mesh): from 8 s (bands at 75 k-points) to 32 s (bands at 320 k-points) on 4 vCPUs, summing to 99 s.", "r²SCAN single point with band energies, 2 runs (6 atoms, 8×8×8 k-mesh): 5 s (bands at 480 k-points) and 16 s (bands at 1,330 k-points) on 16 vCPUs (AMD EPYC).", "BoltzTraP2, band interpolation and Boltzmann transport, 4 runs (6 atoms, 6 bands): from 6 s (75 irreducible k-points) to 21 s (1,330 irreducible k-points) on 4 vCPUs (AMD EPYC), summing to 49 s.", "Together these used 15 vCPU-minutes."]}}